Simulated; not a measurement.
{"material": "amorphous As₃₀Se₄₅Te₂₅", "family": "infrared chalcogenide glasses", "design": {"base": "Se", "second": "As", "second_percent": 30, "third": "Te", "third_percent": 25, "fourth": null, "fourth_percent": 0}, "nominal_atomic_percent": {"As": 30.0, "Se": 45.0, "Te": 25.0}, "method": "One cell of this glass, which learned potentials quenched from the melt and DFT then relaxed. One cell's values scatter about the glass's. The melts were cooled under a load, which was chosen to bring six trial glasses near their measured densities. So fast a quench leaves more disorder than a real glass has, and the composition may really crystallise or unmix. VASP then calculated the cells in r²SCAN+rVV10 at one k-point, without spin. A cell counts as relaxed if no force is over 0.15 eV/Å. A learned potential proposes how the ions follow a strain or a field, and directions in which it slides are pinned. That can leave one cell's modulus a fifth too high. The moduli are Voigt's averages, an upper bound. Neighbours are counted within 0.4 Å of the sum of their covalent radii but not across four-membered rings, and their means are over the atoms. The mean bond length averages each kind of bond's median. The formation energy is from the elements' crystals and molecules, whose runs had their own cutoff and k-meshes, with no correction. The electrons' responses are plain r²SCAN's. The spectrum is of independent electrons on a finer mesh, with the empty bands raised by HSE06's shift. Tauc's line is fitted where α is 100,000 to 400,000 per cm. The index is at 1550 nm, from that spectrum alone. The index leaves out the defects' absorption, below the Tauc gap or under 0.25 eV in r²SCAN. A nearly gapless cell's index can be a fifth from the others'.", "check_against_measurements": {"summary": "Against measurements on chalcogenide films and glasses, this method's mean error, and its root-mean-square error in a change, were: density 3% low and 4% (32 cases, and 1 with no value); Young's modulus 14% low and 20% (32 cases); index 7% high and 11% (18 cases); dielectric constant κ 4% high and 24% (8 cases, and 2 with no value); Tauc gap 22% low and 29% (27 cases). Over amorphous materials of all sorts, they were 1% high and 2% for 50 bond lengths, and 1% high and 13% for 53 coordination numbers. Between like materials the Tauc gap did no better than predicting no change. There were too few cases to judge dielectric constant κ. No formation energy or thermal conductivity was compared.", "properties": {"density": {"bar": "met", "least_change_taken_as_resolved": "10%"}, "Young's modulus": {"bar": "missed, with an error in a change of 20%, against a bar of 13% and 44% for predicting no change", "least_change_taken_as_resolved": "22%"}, "refractive index": {"bar": "missed, with an error in a change of 11%, against a bar of 3.5% and 22% for predicting no change", "least_change_taken_as_resolved": "13%"}, "mean bond length": {"bar": "missed, with an error in a change of 2.7% among films, against a bar of 2% and 22% for predicting no change", "least_change_taken_as_resolved": "4%"}, "mean coordination number": {"bar": "missed, with an error in a change of 13% (15% among films), against a bar of 10% and 69% for predicting no change", "least_change_taken_as_resolved": "17%"}}, "failed": {"Tauc gap, between like materials": "an error in a change of 29%, against a bar of 9% and 24% for predicting no change"}}, "atoms_in_the_cell": {"As": 30, "Se": 45, "Te": 25}, "density_g_per_cm3": 4.791, "youngs_modulus_gpa": 15.007, "mean_coordination": 2.38, "mean_bond_length_angstrom": 2.52, "formation_energy_ev_per_atom": 0.021, "refractive_index": 3.313, "tauc_gap_ev": 1.14, "bulk_modulus_gpa": 13.415, "shear_modulus_gpa": 5.712, "electronic_dielectric_constant": 9.975, "hse06_gap_between_levels_at_gamma_ev": 1.255, "failures": [], "structure_from_the_learned_potential": {"cubic_cell_side_angstrom": 14.647, "positions_angstrom": {"As": [[13.044, 4.886, 7.284], [9.037, 8.755, 0.397], [4.047, 0.389, 7.501], [7.846, 3.364, 13.747], [5.549, 0.327, 11.123], [0.656, 8.526, 8.419], [3.164, 2.791, 2.367], [10.733, 11.506, 0.4], [11.342, 0.628, 4.642], [7.136, 3.919, 2.104], [6.07, 11.919, 13.023], [11.501, 4.887, 13.474], [2.965, 2.451, 10.282], [4.826, 13.343, 4.338], [7.552, 14.52, 3.082], [2.435, 14.044, 4.199], [8.243, 10.876, 8.613], [7.474, 11.453, 6.337], [1.809, 11.357, 13.415], [1.018, 12.885, 10.66], [0.62, 1.62, 10.814], [3.745, 10.51, 6.363], [13.377, 2.092, 4.842], [11.311, 7.1, 5.173], [8.382, 8.996, 11.424], [11.477, 2.006, 9.001], [8.537, 2.598, 10.72], [0.064, 4.739, 13.942], [3.604, 9.647, 13.283], [10.143, 13.814, 7.866]], "Se": [[5.44, 13.868, 2.065], [10.328, 3.968, 9.835], [5.438, 11.762, 7.602], [13.978, 7.524, 10.085], [10.913, 9.495, 13.681], [13.668, 2.89, 8.501], [0.472, 10.475, 5.532], [7.279, 1.997, 8.708], [11.819, 3.846, 5.398], [10.537, 11.555, 8.561], [8.421, 11.071, 0.952], [8.712, 1.086, 1.391], [0.053, 9.935, 12.608], [13.074, 7.37, 3.58], [2.226, 13.652, 6.557], [9.582, 6.555, 3.511], [2.812, 2.462, 7.91], [1.273, 14.556, 12.399], [13.89, 10.708, 1.768], [4.798, 8.362, 6.003], [8.651, 5.143, 0.523], [0.482, 4.977, 6.233], [7.219, 4.395, 11.624], [4.802, 10.83, 0.349], [1.364, 6.71, 13.411], [12.957, 5.878, 0.484], [12.128, 13.83, 6.391], [7.336, 8.183, 13.39], [5.716, 3.343, 0.263], [11.144, 2.586, 14.258], [3.814, 14.003, 9.671], [4.329, 10.991, 4.073], [13.292, 4.659, 11.91], [2.473, 1.814, 4.471], [2.173, 1.445, 0.691], [10.838, 9.361, 5.843], [11.692, 0.584, 10.936], [2.445, 4.838, 10.312], [0.307, 14.568, 9.122], [10.471, 13.184, 13.309], [4.774, 10.641, 11.416], [8.247, 13.728, 6.377], [13.546, 2.818, 2.543], [2.871, 8.627, 9.496], [4.696, 13.914, 13.132]], "Te": [[8.263, 14.356, 13.748], [0.112, 7.599, 5.508], [7.846, 8.436, 3.646], [3.709, 6.518, 1.517], [5.612, 5.798, 3.398], [6.113, 4.091, 7.904], [8.885, 2.739, 5.197], [3.65, 6.891, 7.822], [13.351, 11.694, 11.304], [1.783, 11.157, 1.404], [8.498, 8.307, 7.819], [3.418, 5.456, 12.633], [14.287, 10.948, 7.961], [9.857, 10.397, 3.65], [11.647, 13.952, 2.402], [14.465, 0.643, 1.593], [7.586, 13.37, 10.78], [10.249, 7.101, 11.348], [11.504, 8.019, 9.095], [1.619, 4.971, 2.454], [12.953, 1.208, 13.18], [6.349, 1.832, 4.433], [13.253, 12.012, 3.86], [6.719, 7.694, 9.855], [7.97, 5.189, 6.106]]}}, "structure_relaxed_by_dft": {"cubic_cell_side_angstrom": 14.606, "positions_angstrom": {"As": [[13.312, 4.859, 7.178], [9.301, 9.016, 0.234], [3.972, 0.317, 7.517], [7.657, 3.404, 13.588], [5.691, 0.36, 10.986], [0.453, 8.352, 8.684], [3.154, 2.705, 2.312], [11.246, 11.74, 0.016], [11.319, 0.544, 4.782], [7.069, 4.024, 2.087], [6.083, 11.947, 13.081], [11.452, 4.835, 13.489], [2.865, 2.396, 10.291], [4.889, 13.307, 4.341], [7.582, 14.475, 2.937], [2.495, 13.993, 4.203], [8.208, 10.767, 8.488], [7.48, 11.469, 6.216], [1.78, 11.214, 13.498], [1.069, 12.547, 10.765], [0.612, 1.301, 10.936], [3.689, 10.598, 6.45], [13.359, 2.033, 4.836], [11.327, 6.974, 5.09], [8.287, 9.039, 11.338], [11.164, 2.27, 8.497], [8.352, 2.741, 10.51], [0.246, 4.556, 0.037], [3.643, 9.62, 13.403], [10.192, 13.652, 7.924]], "Se": [[5.38, 13.855, 2.05], [10.058, 4.18, 9.555], [5.5, 11.841, 7.565], [13.681, 7.413, 10.392], [10.962, 9.772, 13.201], [13.51, 2.824, 8.493], [0.501, 10.343, 5.79], [7.139, 2.064, 8.469], [11.915, 3.908, 5.37], [10.555, 11.358, 8.484], [9.054, 11.357, 0.96], [8.666, 1.171, 1.27], [0.123, 9.654, 12.741], [13.2, 7.355, 3.616], [2.129, 13.613, 6.549], [9.739, 6.648, 3.233], [2.675, 2.36, 7.931], [1.325, 14.223, 12.505], [13.983, 10.498, 2.066], [4.674, 8.401, 6.148], [8.523, 5.205, 0.342], [0.753, 4.758, 6.039], [6.953, 4.44, 11.479], [4.777, 10.978, 0.445], [1.182, 6.44, 13.489], [12.865, 5.774, 0.64], [12.278, 13.857, 6.554], [7.318, 8.597, 13.489], [5.596, 3.418, 0.284], [11.013, 2.595, 14.211], [3.789, 13.979, 9.728], [4.213, 10.978, 4.127], [13.215, 4.118, 11.889], [2.469, 1.813, 4.464], [2.104, 1.441, 0.657], [10.869, 9.172, 5.908], [11.171, 0.731, 10.365], [2.193, 4.73, 10.288], [0.143, 14.247, 9.276], [10.796, 13.667, 13.127], [4.693, 10.731, 11.519], [8.434, 13.69, 6.27], [13.378, 2.635, 2.491], [2.649, 8.591, 9.716], [4.992, 14.15, 13.16]], "Te": [[8.373, 14.391, 13.512], [0.286, 7.424, 5.521], [8.102, 8.602, 3.464], [3.59, 6.584, 1.494], [5.49, 5.856, 3.38], [6.022, 4.131, 7.574], [8.944, 2.759, 5.073], [3.469, 6.966, 7.943], [13.365, 11.383, 11.424], [1.832, 11.19, 1.541], [8.349, 8.177, 7.832], [3.269, 5.352, 12.543], [14.129, 10.81, 8.187], [10.19, 10.433, 3.72], [11.675, 13.795, 2.565], [14.356, 0.452, 1.605], [7.624, 13.236, 10.703], [10.0, 7.024, 11.414], [11.344, 7.804, 9.165], [1.507, 4.964, 2.44], [12.651, 1.651, 12.4], [6.415, 1.809, 4.319], [13.372, 11.885, 4.109], [6.483, 7.816, 9.859], [7.951, 5.228, 5.809]]}}, "run_times": ["melt and quench on a learned NEP in LAMMPS, and an anneal on PET-MAD-S 1.6, 6 runs (100 atoms): 1,150 to 1,280 s each on 4 vCPUs (AMD EPYC).", "r²SCAN+rVV10 relaxation in VASP, 6 runs (100 atoms): 645 to 2,095 s each on 16 vCPUs (AMD EPYC, Intel Xeon).", "r²SCAN response to a field in VASP, with no result, 3 runs: 89 to 127 s each on 16 vCPUs (AMD EPYC, Intel Xeon).", "r²SCAN+rVV10 elastic constants in VASP, 6 runs (100 atoms): 1,055 to 1,760 s each on 16 vCPUs (AMD EPYC).", "HSE06 levels in VASP, 4 runs (100 atoms): 193 to 261 s each on 16 vCPUs (AMD EPYC, Intel Xeon).", "r²SCAN optical spectrum in VASP, 4 runs (100 atoms): 380 to 667 s each on 16 vCPUs (AMD EPYC, Intel Xeon).", "r²SCAN response to a field in VASP (100 atoms): 1,160 s on 16 vCPUs (Intel Xeon).", "r²SCAN+rVV10 force constants in VASP (100 atoms): 430 s on 16 vCPUs (Intel Xeon)."]}